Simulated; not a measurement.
{"formula": "CsRb(SeH)2", "space_group": "Pm", "property": "relaxed structure and formation energy", "method": {"name": "r²SCAN+rVV10", "program": "dft"}, "notes": ["A learned potential took the relaxation's first steps, and DFT finished it. No distortion of lower symmetry was looked for, except any that an order of spins or orbitals brings, so the crystal may be unstable against one.", "The hull is built from a list of measured and predicted phases of these elements, in the same method. Most of those were relaxed by a learned potential and then loosely by DFT, which in a few left the potential's cell as it was.", "The formation energy leaves out zero-point energy, which matters with so much hydrogen.", "A label such as H1 counts that element's sites, in the structure's order.", "The formation energy is relative to bcc Cs, bcc Rb, H₂ molecules and trigonal Se.", "Our list of phases has no other structure of this formula, so none was compared.", "The gap in r²SCAN+rVV10 is typically 20 to 30% too narrow, by our tests."], "structure": {"cell": {"a": 4.628, "b": 5.593, "c": 7.26, "beta": 103.45}, "sites": [["Cs", "1a", 0, 0, 0], ["Rb", "1b", 0.4912, 0.5, 0.5119], ["H", "1a", 0.708, 0, 0.3634], ["H", "1b", 0.7975, 0.5, 0.1401], ["Se", "1a", 0.9942, 0, 0.5036], ["Se", "1b", 0.4977, 0.5, 0.0151]], "relaxed_in": "r²SCAN+rVV10", "before_relaxation": {"source": "a calculated one from the Open Quantum Materials Database", "space_group": "Pm", "cell": {"a": 4.741, "b": 5.588, "c": 7.333, "beta": 103.17}, "sites": [["Cs", "1a", 0, 0, 0], ["Rb", "1b", 0.4968, 0.5, 0.5127], ["H", "1a", 0.7147, 0, 0.3658], ["H", "1b", 0.7844, 0.5, 0.1469], ["Se", "1a", 0.9993, 0, 0.5043], ["Se", "1b", 0.4972, 0.5, 0.0108]]}}, "values": {"formation_energy_eV_per_atom": -0.831, "energy_above_hull_meV_per_atom": 34, "cohesive_energy_eV_per_atom": 2.78, "band_gap_eV": 3.05, "gap_is_direct": true, "least_direct_gap_eV": 3.05, "density_g_per_cm3": 3.44, "volume_Å3_per_atom": 30.46, "magnetic_order": "none", "dimensions_of_bonding": 3, "is_polar": true, "nearest_neighbours_Å": {"H–Se": 1.47, "Cs–Se": 3.6, "Rb–Se": 3.61}, "neighbours": {"Cs": "6 Se at 3.60 to 3.66 Å [CsSe₆ octahedron, angles 79 to 102°]", "Rb": "6 Se (3 at 3.61 and 3 at 3.65 Å) [RbSe₆ octahedron, angles 79 to 101°]", "H1": "1 Se at 1.47 Å", "H2": "1 Se at 1.47 Å, facing 1 Se at 3.56 Å (Se–H···Se 129°, beyond van der Waals contact)", "Se1": "1 H at 1.47 Å, 2 Cs at 3.60 and 3.66 Å and 4 Rb (2 at 3.61 and 2 at 3.65 Å)", "Se2": "1 H at 1.47 Å, 4 Cs (2 at 3.61 and 2 at 3.65 Å) and 2 Rb at 3.61 and 3.65 Å"}, "lowest_mixture_of_other_formulas": [{"formula": "CsSeH", "space_group": "I4/m", "share_of_atoms": 0.5, "formation_energy_eV_per_atom": -0.891, "structure_is_by_analogy": true}, {"formula": "RbSeH", "space_group": "I4/m", "share_of_atoms": 0.5, "formation_energy_eV_per_atom": -0.84, "structure_is_from": "our own calculations"}], "energy_above_that_mixture_meV_per_atom": 34}, "notes_on_the_results": {"notes": ["No moments survive from a start with parallel spins.", "The band gap is direct, at Γ."], "on_the_method": {"known_error": "On compounds with a large volume per atom in our tests, it missed measured formation enthalpies by 0.06 eV per atom and volumes by 1.7% on average. Its competing phases and elements may have used any of our builds. Put on one zero, their energies agreed within 0.13 meV per atom in nine of ten, but about one magnetic run in fifty ended in another state."}}, "run_times": {"relaxation_and_ground_state": ["The learned potential PET-MAD, first guess at the structure, which DFT may not use (6 atoms): 11 s on 4 vCPUs (AMD EPYC).", "r²SCAN+rVV10 single point, 2 runs (6 atoms): 14 s (216 k-points) and 15 s (60 k-points, spin-polarised) on 4 vCPUs (Intel Xeon).", "r²SCAN+rVV10 relaxation, 2 runs (6 atoms): 9 s (48 k-points, 2 steps) and 25 s (60 k-points, 9 steps) on 4 vCPUs (Intel Xeon).", "r²SCAN+rVV10 single point with band energies, 2 runs (6 atoms, 48 k-points): 9 s (bands at 5 k-points) and 40 s (bands at 115 k-points) on 4 vCPUs (Intel Xeon).", "Together these used 8.2 vCPU-minutes."]}}